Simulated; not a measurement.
{"formula": "TlCeP2S7", "space_group": "P2_1/c", "property": "effective masses", "method": {"name": "r²SCAN+rVV10 without spin–orbit coupling or phonons, as the bare bands' conductivity masses, averaged over each edge's carriers at 300 K", "program": "The DFT code and BoltzTraP2 26.3.1"}, "notes": ["A carrier's mass is the harmonic mean over directions.", "The distance to the next band is the least at one k-point, among the states within 0.1 eV of the edge.", "A density-of-states mass is that of one band with both spins which would hold as many carriers.", "Spin–orbit coupling on its heavy atoms can change the masses markedly.", "Spin–orbit coupling splits a degenerate valence top, and can make the holes' density-of-states mass lighter.", "The moments are held in their order, which a real crystal may have lost at 300 K. Another order, even of nearly the same energy, can halve or double a heavy mass.", "Values are capped at 50 mₑ. A heavier mass is only rough, and the interpolation's noise can make it far too light.", "Coordinates of k are in the reciprocal axes of the conventional cell.", "The remaining notes are on the crystal's structure and ground state.", "r²SCAN leaves the 4f electron of trivalent Ce at the Fermi level, which can make an insulator a metal. A partly filled 4f shell has several states in r²SCAN, and a calculation can end in one that is up to 0.1 eV per atom above the lowest.", "r²SCAN+rVV10 can choose the wrong magnetic order, or give one to a crystal that really has none."], "caution": "Some of these results are doubtful; see the notes after them.", "structure": {"cell": {"a": 9.665, "b": 12.256, "c": 9.06, "beta": 90.39}, "sites": [["Tl", "4e", 0.104, 0.19, 0.1265], ["Ce", "4e", 0.3552, 0.6433, 0.6097], ["P", "4e", 0.2212, 0.5983, 0.9777], ["P", "4e", 0.3106, 0.0384, 0.8008], ["S", "4e", 0.1213, 0.7041, 0.1104], ["S", "4e", 0.1255, 0.5541, 0.79], ["S", "4e", 0.1585, 0.5223, 0.4284], ["S", "4e", 0.2457, 0.0577, 0.5778], ["S", "4e", 0.3491, 0.1961, 0.8543], ["S", "4e", 0.4101, 0.6626, 0.932], ["S", "4e", 0.4787, 0.5603, 0.3178]], "relaxed_in": "r²SCAN+rVV10", "starting_structure": "a calculated one from the Materials Project"}, "values": {"electron_mass_mₑ": "over 50", "electron_masses_by_direction_mₑ": {"along c": 48, "along b": "over 50", "along a": "over 50"}, "electron_density_of_states_mass_mₑ": 17, "effective_density_of_conduction_states_at_300_K_per_cm3": 1.7e+21, "conduction_bottom_at": "near k = (0.38, 0.04, 0.47)", "distance_to_the_next_conduction_band_of_its_spin_eV": 0.0, "distance_to_the_conduction_bottom_of_the_other_spin_eV": 0.46, "hole_mass_mₑ": "over 50", "hole_masses_by_direction_mₑ": {"at 2° from c": "over 50", "along b": "over 50", "at 2° from the normal to the bc plane": "over 50"}, "hole_density_of_states_mass_mₑ": 19, "effective_density_of_valence_states_at_300_K_per_cm3": 2e+21, "valence_top_at": "zone-boundary point k = (0, 0, 0.5)", "distance_to_the_next_valence_band_of_its_spin_eV": 0.0, "distance_to_the_valence_top_of_the_other_spin_eV": 1.3}, "ground_state": {"method": "r²SCAN+rVV10", "program": "dft", "energy_above_hull_meV_per_atom": 0, "magnetic_order": "ferromagnetic", "kind_of_order_is_decided_in_this_method": false}, "notes_on_the_results": {"notes": ["Electrons, whose edge lies at a point near k = (0.38, 0.04, 0.47): 47.8 mₑ along c, 110 along b and 150 along a, with a harmonic mean of 82. Their density-of-states mass, that of one band with both spins which would hold as many carriers as all their valleys do, is 16.7 mₑ. At the edge's own wavevector, the next band of its spin lies 0.02 eV higher. Among the states within 0.1 eV of the edge, that vertical distance falls to zero. The other spin's edge lies about 0.46 eV higher.", "The valence band comes within 0.02 eV of its top at a point near k = (0.38, 0.04, 0.47) too.", "Holes, whose edge lies at the zone-boundary point k = (0, 0, 0.5): 190 mₑ at 2° from c, 920 along b and 1200 at 2° from the normal to the bc plane, with a harmonic mean of 420. Their band comes within 0.02 eV of that edge at a point near k = (0.38, 0.04, 0.47), where the gap counts as direct. Their density-of-states mass, that of one band with both spins which would hold as many carriers as all their valleys do, is 18.8 mₑ. Two bands of one spin meet at the edge, to within 5 meV. The other spin's edge lies about 1.30 eV lower.", "HSE06 puts the conduction bottom at Γ, so the electrons' masses may differ from these.", "HSE06 puts the valence top at Γ, so the holes' masses may differ from these.", "The gap of these bands, 0.97 eV, is well under HSE06's, 3.34, so their edges may be other states than the real ones, or have other shapes.", "The conduction band may be cerium's 4f, which r²SCAN misplaces.", "The interpolation failed our checks on a uniform k-mesh of 60 points, so these masses are from one of 144, with any finer points near the band edges.", "The remaining notes are on the crystal's structure and ground state.", "The magnetic order is undecided, since the lowest states are too close to rank with confidence.", "Beside the open 4f shell of trivalent Ce, the gap in r²SCAN+rVV10 usually opens at the 4f levels, and one of this size was typically a third of HSE06's in our tests."], "on_the_method": {"known_error": "We have no test on magnets or on bands as narrow as its electrons' and holes', whose masses depend strongly on the functional, and whose real carriers often hop as small polarons."}}, "run_times": {"this_property": ["r²SCAN+rVV10 single point with band energies, 10 runs (44 atoms, 32 k-points, spin-polarised): from 26 min (bands at 24 k-points) to 40 min (bands at 320 k-points) on 16 vCPUs (AMD EPYC), summing to 5.2 h.", "BoltzTraP2, band interpolation and Boltzmann transport, 2 runs (44 atoms, 17 bands): 4 s (24 irreducible k-points) and 4 s (139 irreducible k-points) on 4 vCPUs (AMD EPYC).", "Together these used 84 vCPU-hours."]}}